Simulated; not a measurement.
{"formula": "Ag2ZrBr6", "space_group": "R-3", "property": "effective masses", "method": {"name": "r²SCAN+rVV10 without spin–orbit coupling or phonons, as the bare bands' conductivity masses, averaged over each edge's carriers at 300 K", "program": "The DFT code and BoltzTraP2 26.3.1", "known_error": "We have no test on bands as narrow as its holes', whose masses depend strongly on the functional, and whose real carriers often hop as small polarons, while in our tests the electrons' masses of 12 semiconductors were 8% off HSE06's."}, "notes": ["A carrier's mass is the harmonic mean over directions.", "The distance to the next band is the least at one k-point, among the states within 0.1 eV of the edge.", "Values are capped at 50 mₑ. A heavier mass is only rough, and the interpolation's noise can make it far too light.", "Coordinates of k are in the reciprocal axes of the conventional cell.", "The remaining notes are on the crystal's structure and ground state.", "r²SCAN+rVV10 puts Cu's and Ag's filled d levels too high, so such a compound's gap is typically 1 to 2 eV too narrow, and can close."], "caution": "Some of these results are doubtful; see the notes after them.", "values": {"electron_mass_mₑ": 1.7, "electron_masses_by_direction_mₑ": {"in the ab plane": 1.2, "along c": "over 50"}, "electron_density_of_states_mass_mₑ": 7.8, "effective_density_of_conduction_states_at_300_K_per_cm3": 5.5e+20, "conduction_bottom_at": "zone-boundary point k = (0.5, 0, 0.5)", "distance_to_the_next_conduction_band_eV": 0.16, "hole_mass_mₑ": 3.0, "hole_masses_by_direction_mₑ": {"in the ab plane": 2.3, "along c": 8.9}, "hole_density_of_states_mass_mₑ": 9.7, "effective_density_of_valence_states_at_300_K_per_cm3": 7.6e+20, "valence_top_at": "near k = (0.17, 0.11, 0.56)", "distance_to_the_next_valence_band_eV": 0.0}, "structure": {"cell": {"a": 6.901, "c": 18.533}, "sites": [["Ag", "6c", 0, 0, 0.3193], ["Zr", "3a", 0, 0, 0], ["Br", "18f", 0.0181, 0.3177, 0.0845]], "relaxed_in": "r²SCAN+rVV10", "starting_structure": "a calculated one, made by putting other elements into a structure from the Materials Project or the Crystallography Open Database and relaxing it with the learned potential PET-OMat"}, "ground_state": {"method": "r²SCAN+rVV10", "program": "dft", "energy_above_hull_meV_per_atom": 6, "magnetic_order": "none"}, "notes_on_the_results": {"notes": ["Electrons, whose edge lies at the zone-boundary point k = (0.5, 0, 0.5): 1.16 mₑ in the ab plane and 150 along c, with a harmonic mean of 1.73. Their density-of-states mass, with all bands and valleys, is 7.82 mₑ. At the edge's own wavevector, the next band lies 0.31 eV higher. Among the states within 0.1 eV of the edge, that vertical distance falls to about 0.16 eV.", "HSE06 puts the conduction bottom at zone-boundary point k = (0, 0, 1.5), so the electrons' masses may differ from these."]}, "run_times": {"this_property": ["r²SCAN+rVV10 single point with band energies, 2 runs (9 atoms, 50 k-points): 5 s (bands at 2 k-points) and 9 s (bands at 40 k-points) on 4 vCPUs (AMD EPYC).", "r²SCAN+rVV10 single point with band energies, 5 runs (9 atoms, 50 k-points): from 7 s (bands at 104 k-points) to 26 s (bands at 320 k-points) on 16 vCPUs, summing to 66 s.", "BoltzTraP2, band interpolation and Boltzmann transport (9 atoms, 7 bands, 663 irreducible k-points): 34 s on 4 vCPUs (AMD EPYC).", "Together these used 21 vCPU-minutes."]}}